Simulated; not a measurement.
{"formula": "In2Ti2O7", "space_group": "C2/m", "property": "large polarons", "method": {"name": "r²SCAN, by Fröhlich's model and Feynman's solution of it, from the band masses, the Born charges and the vibrations at Γ", "program": "dft", "known_error": "In our tests on six simple semiconductors and halides, the electrons' coupling lay within 20% of the value that follows from measurements in five (listed by Devreese, arXiv:cond-mat/0004497) and was half of it in CuCl (whose measured phonon we took from memory), and holes, edges of d or f bands and compounds of Pb, Bi or Po weren't tested."}, "notes": ["Spin–orbit coupling is left out. Where an edge is made of the levels of In, other than s levels, it can change that carrier's mass severalfold, and the other values change with the mass.", "Masses are in electron masses, at the polar phonons' energy from each band edge, and α is the Fröhlich coupling. The model leaves out short-range forces, which can trap a carrier whatever its α.", "Here k is in the reciprocal vectors of the cell that is given.", "The remaining notes are on the crystal's structure and ground state.", "In a wide-gap oxide of Ti, V, Nb, Ta, Mo or W, the gap in r²SCAN is typically 0 to 15% below the measured edge of absorption, by our tests."], "caution": "Some of these results are doubtful; see the notes after them.", "structure": {"cell": {"a": 6.493, "b": 9.064, "c": 5.208, "beta": 100.72}, "sites": [["In", "4g", 0, 0.3117, 0], ["Ti", "4i", 0.2501, 0, 0.3994], ["O", "2c", 0, 0, 0.5], ["O", "4i", 0.429, 0, 0.7271], ["O", "8j", 0.2322, 0.1699, 0.2062]], "relaxed_in": "r²SCAN", "starting_structure": "a calculated one, made by putting other elements into a structure from the Materials Project or the Crystallography Open Database and relaxing it with the learned potential PET-OMat"}, "values": {"electron_frohlich_coupling": null, "electron_polaron_binding_meV": null, "electron_polaron_mass_m_e": null, "hole_frohlich_coupling": null, "hole_polaron_binding_meV": null, "hole_polaron_mass_m_e": null, "mean_longitudinal_polar_phonon_meV": 75}, "ground_state": {"method": "r²SCAN", "program": "dft", "energy_above_hull_meV_per_atom": 33, "magnetic_order": "none"}, "notes_on_the_results": {"notes": ["ε∞ is 4.18 and ε₀ is 13.3, and 1/ε∞ − 1/ε₀, as a mean over directions, is 0.162. The longitudinal polar modes that screen most lie between 34 and 117 meV. One mean stands for them only roughly.", "Electrons, at Γ: the conductivity mass is 0.91, and α uses ⟨√m⟩² = 1.1. Summed over the polar modes, α is 2.43, and with a mean phonon of 74 meV the length √(ħ/2mω) is 6.7 Å. The polaron is bound by 186 meV, and its mass is 1.7. With the band's anisotropy, the coupling is taken to add to the polaron's mass as α = 2.96 would in a round band. By direction and band, the masses run from about 0.52 to 7.3 or more, so one mass stands for them only roughly. None of these numbers for the electrons counts as a value, since in r²SCAN another valley at a point near k = (0.41, 0, −0.21), or a flat stretch of the band, lies within 0.05 eV of their edge, and the model leaves that out.", "Holes, at Γ: the conductivity mass is 1.4, and α uses ⟨√m⟩² = 2.1. Summed over the polar modes, α is 3.27, and with a mean phonon of 74 meV the length √(ħ/2mω) is 4.9 Å. The polaron is bound by 254 meV, and its mass is 4.0. With the band's anisotropy, the coupling is taken to add to the polaron's mass as α = 4.24 would in a round band. By direction and band, the masses run from about 0.71 to 6.3 or more, so one mass stands for them only roughly. So heavy a carrier, with so short a length, may really be a small polaron, which this model doesn't describe. None of these numbers for the holes counts as a value, since in r²SCAN another valley at a point near k = (0.5, 0.5, 0), or a flat stretch of the band, lies within 0.05 eV of their edge, and the model leaves that out."]}, "run_times": {"this_property": ["r²SCAN DFPT Γ-point phonons, permittivity and Born charges with their ground state (11 atoms, 64 k-points, further k-points of its own for the field's response): 20 s on 16 vCPUs (AMD EPYC).", "r²SCAN single point with band energies, 7 runs (11 atoms, 64 k-points): from 6 s (bands at 20 k-points) to 14 s (bands at 105 k-points) on 4 vCPUs (AMD EPYC), summing to 60 s.", "Together these used 9.3 vCPU-minutes."]}}